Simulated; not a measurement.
{"property": "core-level binding energies and their shifts (XPS)", "surface": "bare W(110)", "species": "N2O (nitrous oxide), after a reaction on the surface. It is split into N2 (bonded to the surface's W) and O (bonded to the surface's W). Within the adsorbate 1 N–O bond opened.", "structure_from": "r²SCAN+rVV10 in our DFT code relaxed it, after a search with a learned potential. That search was for the whole adsorbate and met this product on the way, so other products may lie lower, and the barrier to it wasn't calculated. In that functional it lies at -6.78 eV from the clean slab and the free adsorbate.", "series": ["Core levels of the products of the adsorption of oxidants on bare W(110), changing the oxidant", "Core levels of the products of the adsorption of N2O on the close-packed faces of bare metals, changing the metal", "Core levels of the products of the adsorption of N2O on the metals, nitrides and oxides that meet in selective deposition, changing the surface"], "slab": "The slab was cut from the bulk crystal, with 4 atomic layers. The lowest 2 are held at the bulk's places. Here its cell has 64 W, 2 N and O in all, on 1.13 nm², which makes 0.88 of the added species per nm².", "definition": "A binding energy is the energy that takes one electron out of that atom's core shell, with the other electrons relaxed and the nuclei held, as in the main line of an X-ray photoelectron spectrum (XPS). It counts from the Fermi level. For a shift from a gas, the clean face's work function is added. A shift is this line less the other, so that a positive one is a higher binding energy. Its initial-state part is the change in the depth of the shell's Kohn–Sham level without a hole, and its final-state part is the rest, which is negative where the hole is better screened. Satellites, multiplets and vibrations are left out.", "method": "Plane-wave PAW DFT in VASP 6.6.1, in r²SCAN, RPBE and PBEsol, all on that one structure, with a cutoff of 450 eV, real-space projectors, Gaussian smearing of 0.15 eV, a Γ-centred 3×3 mesh, and the Coulomb kernel cut off across the vacuum. The PAW files are W_sv_GW, N_GW and O. Each energy is the difference of two self-consistent total energies, with and without the hole (ΔSCF). The hole is spherical and has no spin, and the rest of the core is frozen. The runs have no spin. The electron goes to the Fermi level. Our own classical correction, for a charge and its mirror image with the calculated dipole, takes out the repulsion of the hole's periodic images. Charges are Bader's, from critic2, and count the hole's own. They're only a rough guide to a shift, since a hole makes its atom's basin swell, and the border between two atoms of one element moves easily. So a species' gain of Bader electrons overstates what the hole draws from the slab, most of all where its atom is bonded to the surface. A bond here is a distance within about 0.4 Å of the sum of two covalent radii.", "scale": "The calculation gives only differences, so each functional is made to match one measured line of each element, which no shift depends on: O 1s at 539.9 eV in H2O gas (as given by Ozaki et al., 2016); N 1s at 405.52 eV in NH3 gas (as given by Jana and Herbert, 2023); W 4f7/2 at 31.4 eV from the Fermi level in tungsten (as given by the X-Ray Data Booklet).", "known_errors": "Our lab check was on faces of metals, clean and with atoms or small molecules. r²SCAN missed 19 measured shifts of the substrate's own top atoms by 0.07 eV on average, or 20% of their mean size (RPBE by 0.06 eV and PBEsol by 0.06 eV), and by 0.1 at most, and had the right sign in 15 of the 15 of 0.2 eV or more. It missed 34 binding energies by 0.20 eV on average, or 0.05% (RPBE by 0.26 eV and PBEsol by 0.27 eV), and by 0.7 at most. In a change of those from one species or surface to another it missed by 0.29 eV, or 23% of the changes' mean size. That met our own marks. It had no case like this one, with such a species on this sort of substrate, so these values' errors may be larger. On the molecules by which we chose the PAW files, r²SCAN's shifts differed on average from those of all-electron PySCF, whose whole core relaxes, by 0.03 eV for O (2%; 8 molecules; 0.05 eV in the final-state part alone), 0.04 eV for N (1%; 8 molecules; 0.02 eV in the final-state part alone) and 0.07 eV for W (1%; 4 molecules; 0.03 eV in the final-state part alone). In tests on Al, Cu or Ru, a line moved by 0.02 eV on average and 0.07 at most with the holes twice as far apart, at the same coverage (6 holes, in PBEsol); by 0.01 eV on average and 0.02 at most with a finer k-mesh (6 holes, in PBEsol); by 0.04 eV on average and 0.14 at most with a cutoff of 600 eV and exact projectors (6 holes, in r²SCAN). At the top of a tall species the holes' distance moved one by 0.11 eV. No thicker slab of a metal was tested. No shift of a surface species from a free molecule was checked against measurements, and such a one also has the error of the face's vacuum level. The lines are for this coverage, and include the field of the species in the other cells. In three PBEsol tests outside metals, a quarter of the coverage moved a line by 0.14 to 0.37 eV, or 14 to 27% of the species' change to the vacuum level. A line also depends on its structure: bonds 0.02 Å shorter moved one molecule's Hf 4f by 0.22 eV.", "substrate": {"about": "Its own lines are of a hole in a supercell of 64 atoms of the bulk crystal, at the slab's calculated lattice. The scales' crystals have lattices of their own, so even a pure metal's line can differ a little from the one that sets its scale.", "binding_energy_eV": {"W 4f7/2": {"r²SCAN": 31.39, "RPBE": 31.39, "PBEsol": 31.39}}, "clean_face's_work_function_eV": {"r²SCAN": 4.92, "RPBE": 4.68, "PBEsol": 4.92}, "work_function_with_the_species_in_r²SCAN_eV": 4.94}, "lines": [{"line": "O 1s", "atom": "O1", "which_is": "O, bonded to 3 W of the surface", "atoms_like_it_with_itself": 1, "bond_lengths_ang": {"surface W": [2.01, 2.04, 2.07]}, "height_over_the_clean_face's_outermost_heavy_atom_ang": 1.2, "binding_energy_eV": {"r²SCAN": 530.53, "RPBE": 530.61, "PBEsol": 530.8}, "shifts": [{"from": "free N2O's O bonded to N", "eV": {"r²SCAN": -6.36, "RPBE": -6.35, "PBEsol": -6.1}, "initial-state_part_in_r²SCAN_eV": -1.3, "final-state_part_in_r²SCAN_eV": -5.06}], "in_r²SCAN": {"bader_charge_without_and_with_the_hole_e": [-1.14, -0.77], "species'_gain_of_bader_electrons_with_the_hole": 0.65, "correction_for_the_hole's_images_already_included_eV": 0.0}}, {"line": "N 1s", "atom": "N2", "which_is": "N in N2, bonded to N, and to 3 W of the surface", "atoms_like_it_with_itself": 2, "bond_lengths_ang": {"N": [1.33], "surface W": [2.09, 2.2, 2.22]}, "height_over_the_clean_face's_outermost_heavy_atom_ang": 1.4, "binding_energy_eV": {"r²SCAN": 398.43, "RPBE": 398.48, "PBEsol": 398.69}, "shifts": [{"from": "free N2O's N bonded to N", "eV": {"r²SCAN": -5.17, "RPBE": -5.1, "PBEsol": -4.86}, "initial-state_part_in_r²SCAN_eV": 0.24, "final-state_part_in_r²SCAN_eV": -5.41}], "in_r²SCAN": {"bader_charge_without_and_with_the_hole_e": [-0.78, -0.87], "species'_gain_of_bader_electrons_with_the_hole": 0.92, "range_of_the_like_atoms'_initial-state_shifts_from_this_one_eV": [0.0, 0.16], "correction_for_the_hole's_images_already_included_eV": 0.0}}, {"line": "W 4f7/2", "atom": "W3", "which_is": "surface W bonded to 10 W, and to 2 N of the species", "atoms_like_it_with_itself": 2, "bond_lengths_ang": {"W": "2.68 to 3.25", "species N": [2.2, 2.22]}, "height_over_the_clean_face's_outermost_heavy_atom_ang": 0.0, "binding_energy_eV": {"r²SCAN": 31.46, "RPBE": 31.45, "PBEsol": 31.46}, "shifts": [{"from": "the substrate's own line", "eV": {"r²SCAN": 0.07, "RPBE": 0.06, "PBEsol": 0.06}, "initial-state_part_in_r²SCAN_eV": 0.26, "final-state_part_in_r²SCAN_eV": -0.19}], "in_r²SCAN": {"bader_charge_without_and_with_the_hole_e": [0.36, -0.19], "correction_for_the_hole's_images_already_included_eV": 0.0}}, {"line": "W 4f7/2", "atom": "W4", "which_is": "surface W bonded to 10 W, and to O and N of the species", "atoms_like_it_with_itself": 1, "bond_lengths_ang": {"W": "2.71 to 3.21", "species O": [2.07], "species N": [2.09]}, "height_over_the_clean_face's_outermost_heavy_atom_ang": 0.1, "binding_energy_eV": {"r²SCAN": 31.86, "RPBE": 31.82, "PBEsol": 31.82}, "shifts": [{"from": "the substrate's own line", "eV": {"r²SCAN": 0.47, "RPBE": 0.43, "PBEsol": 0.42}, "initial-state_part_in_r²SCAN_eV": 0.63, "final-state_part_in_r²SCAN_eV": -0.16}], "in_r²SCAN": {"bader_charge_without_and_with_the_hole_e": [0.66, 0.12], "correction_for_the_hole's_images_already_included_eV": 0.0}}, {"line": "W 4f7/2", "atom": "W5", "which_is": "surface W bonded to 10 W, and to N of the species", "atoms_like_it_with_itself": 1, "bond_lengths_ang": {"W": "2.67 to 3.20", "species N": [2.03]}, "height_over_the_clean_face's_outermost_heavy_atom_ang": 0.0, "binding_energy_eV": {"r²SCAN": 31.46, "RPBE": 31.44, "PBEsol": 31.44}, "shifts": [{"from": "the substrate's own line", "eV": {"r²SCAN": 0.06, "RPBE": 0.05, "PBEsol": 0.05}, "initial-state_part_in_r²SCAN_eV": 0.2, "final-state_part_in_r²SCAN_eV": -0.14}], "in_r²SCAN": {"bader_charge_without_and_with_the_hole_e": [0.34, -0.23], "correction_for_the_hole's_images_already_included_eV": 0.0}}, {"line": "W 4f7/2", "atom": "W6", "which_is": "surface W bonded to 10 W, and to O of the species", "atoms_like_it_with_itself": 2, "bond_lengths_ang": {"W": "2.65 to 3.17", "species O": [2.01]}, "height_over_the_clean_face's_outermost_heavy_atom_ang": 0.0, "binding_energy_eV": {"r²SCAN": 31.3, "RPBE": 31.29, "PBEsol": 31.3}, "shifts": [{"from": "the substrate's own line", "eV": {"r²SCAN": -0.09, "RPBE": -0.1, "PBEsol": -0.09}, "initial-state_part_in_r²SCAN_eV": 0.03, "final-state_part_in_r²SCAN_eV": -0.12}], "in_r²SCAN": {"bader_charge_without_and_with_the_hole_e": [0.33, -0.24], "range_of_the_like_atoms'_initial-state_shifts_from_this_one_eV": [0.0, 0.25], "correction_for_the_hole's_images_already_included_eV": 0.0}}], "agreement_of_the_functionals": {"shifts_whose_sign_they_agree_on": 3, "shifts_whose_sign_they_disagree_on": 0, "other_shifts_within_0.1_eV_of_zero_in_one_or_more": 3, "their_mean_span": "0.11 eV, or 5% of the shifts' mean size"}, "clean_face's_top_atoms'_binding_energies_in_r²SCAN_eV": ["W bonded to 10 W, 0.0 Å deep: 31.16", "W bonded to 14 W, 2.2 Å deep: 31.40"], "structure": {"about": "In Å, with z along the outward normal. The atoms with lines are numbered, and the rest of the species and the slab's nearest atoms follow.", "cell_ang": [[10.951, 0.0, 0.0], [-3.65, 10.325, 0.0], [0.0, 0.0, 19.0]], "atoms": ["O1 0.00 0.00 0.00", "N2 2.84 -0.04 0.15", "W3 2.47 -1.75 -1.21", "W4 1.48 0.94 -1.11", "W5 5.23 -1.70 -1.17", "W6 -1.29 0.97 -1.21", "N 3.94 -0.79 0.11", "W -0.30 -1.65 -1.16", "W 4.25 0.96 -1.21", "W -3.93 0.92 -1.23", "W 7.90 -1.66 -1.24", "W 1.50 -2.96 -3.40", "W -0.31 2.21 -3.38", "W 3.35 -4.28 -1.23", "W -2.14 3.51 -1.22", "W -2.13 -0.37 -3.38", "W 6.09 -4.25 -1.22", "W 4.25 -2.95 -3.37", "W 6.07 -0.36 -3.37", "W 0.61 3.50 -1.23", "W 3.34 -0.36 -3.38", "W 0.61 -0.38 -3.35", "W 2.44 2.21 -3.38", "W -3.05 2.22 -3.40", "W 0.61 -4.21 -1.23", "W 6.99 -2.95 -3.39", "W 3.33 3.52 -1.23"]}, "run_times": ["the ground state of a slab in VASP, in PBEsol and then RPBE and then r²SCAN (67 atoms): 3,679 s on 16 vCPUs (AMD EPYC).", "a core hole of a slab in VASP, in PBEsol and then RPBE and then r²SCAN, 6 runs (67 atoms): 3,690 to 10,689 s each on 16 vCPUs (AMD EPYC)."]}